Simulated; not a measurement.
{"formula": "TiV5Fe6", "space_group": "Cmmm", "property": "Bader charges", "method": {"name": "r²SCAN, with Bader's analysis of the density", "program": "our DFT code", "known_error": "In our tests on over 100 crystals, our DFT code's and VASP's mean charges of an element differed by 0.01 e in the median, and by about 0.3 e at most, in perchlorates, where our DFT code's match a calculation with all the electrons."}, "notes": ["Sites are numbered by element in the order of the structure's list, and are given only where an element's atoms differ by 0.05 e or more.", "A Bader charge is not an oxidation state: in a salt it's usually smaller, and in an alloy it also counts how the atoms share the space.", "Our own script averages the atoms' charges, and gives any maximum of the density on a bond between two like atoms of a non-metal or metalloid to those atoms.", "Electrons between the atoms, as in an electride, count as an atom's unless the density has a maximum there.", "The remaining notes are on the crystal's structure and ground state.", "r²SCAN puts the magnetic metals Cr, Fe and Co too low in energy beside many of their compounds, so one that has been made can seem unstable, most of all where that element is among its competing phases.", "r²SCAN can give a metal moments that are too large, or that the real one lacks, and can choose the wrong order."], "structure": {"cell": {"a": 4.169, "b": 12.517, "c": 5.899}, "sites": [["Ti", "2a", 0, 0, 0], ["V", "2d", 0, 0, 0.5], ["V", "4i", 0, 0.3329, 0], ["V", "4j", 0, 0.3333, 0.5], ["Fe", "4l", 0, 0.5, 0.2556], ["Fe", "8n", 0, 0.1689, 0.2528]], "relaxed_in": "r²SCAN", "starting_structure": "a calculated one from the Alexandria database"}, "values": {"mean_charges_e": {"Ti": 1.23, "V": 0.79, "Fe": -0.86}, "charges_of_unlike_sites_e": {"Fe1": -0.91, "Fe2": -0.84}, "mean_basin_volumes_Å3": {"Ti": 9.8, "V": 10.8, "Fe": 15.0}}, "ground_state": {"method": "r²SCAN", "program": "our DFT code", "energy_above_hull_meV_per_atom": 48, "magnetic_order": "ferrimagnetic"}, "run_times": {"this_property": ["Our DFT code, r²SCAN single point with Bader charges (12 atoms, 560 k-points, spin-polarised): 39 s on 16 vCPUs (AMD EPYC)."]}}